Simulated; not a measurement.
{"series": "Ions by the loss of hfac from MCl2(hfac), in the gas", "what_changes": "the central atom, M", "about": "These values are gathered from the members' own records, and the series may have further members that aren't given here. A pair of members is compared in the methods that have both. The methods disagree on it if two put it in opposite orders, each by more than any stated margin, and it's otherwise too close to tell if one is within that margin. Signs are counted likewise. A percentage is null where the mean size is within the margin. Agreement between methods doesn't show that they're right.", "quantities": [{"quantity": "the threshold at 0 K of dissociative attachment, with the electron on what is lost, in eV", "methods_and_checks": ["A threshold is the least energy that an electron has to bring for the parts at rest, with no barrier or resonance calculated, and a negative one means that the step gives out energy. Single points in PySCF, in a triple-zeta basis with diffuse functions (quadruple zeta for CCSD(T)), on ωB97X-D3(BJ) structures, with a shared spin–orbit shift and, unless the value is vertical, zero-point energy. A member may never have been made. Each ion has the lowest form that any start reached. Other isomers weren't searched for, and may lie lower. Thresholds of attachment aren't checked against measurements."], "members": [{"member": "e⁻ + BCl2(hfac) → BCl2 + hfac⁻", "ωB97M-V": 1.56, "PBE0-D3(BJ)": 1.41, "r²SCAN-D4": 1.24, "B2GP-PLYP-D3(BJ)": 1.41}, {"member": "e⁻ + AlCl2(hfac) → AlCl2 + hfac⁻", "ωB97M-V": 1.95, "PBE0-D3(BJ)": 1.77, "r²SCAN-D4": 1.78, "B2GP-PLYP-D3(BJ)": 1.9}, {"member": "e⁻ + GaCl2(hfac) → GaCl2 + hfac⁻", "ωB97M-V": 0.36, "PBE0-D3(BJ)": 0.31, "r²SCAN-D4": 0.31, "B2GP-PLYP-D3(BJ)": 0.48}, {"member": "e⁻ + InCl2(hfac) → InCl2 + hfac⁻", "ωB97M-V": -0.22, "PBE0-D3(BJ)": -0.33, "r²SCAN-D4": -0.34, "B2GP-PLYP-D3(BJ)": -0.21}], "agreement": {"margin": 0.05, "all methods": {"on_each_member's_sign": {"agree": 4, "disagree": 0}, "on_each_pair's_order": {"agree": 6, "disagree": 0}}, "PBE0-D3(BJ) against ωB97M-V": {"on_each_member's_sign": {"agree": 4, "disagree": 0}, "on_each_pair's_order": {"agree": 6, "disagree": 0}, "mean_difference": -0.123, "mean_absolute_difference_as_percent_of_the_mean_size": 12.0, "mean_absolute_difference_in_changes_between_members_as_percent_of_their_mean_size": 5.6}, "r²SCAN-D4 against ωB97M-V": {"on_each_member's_sign": {"agree": 4, "disagree": 0}, "on_each_pair's_order": {"agree": 6, "disagree": 0}, "mean_difference": -0.165, "mean_absolute_difference_as_percent_of_the_mean_size": 16.1, "mean_absolute_difference_in_changes_between_members_as_percent_of_their_mean_size": 11.2}, "B2GP-PLYP-D3(BJ) against ωB97M-V": {"on_each_member's_sign": {"agree": 4, "disagree": 0}, "on_each_pair's_order": {"agree": 6, "disagree": 0}, "mean_difference": -0.0175, "mean_absolute_difference_as_percent_of_the_mean_size": 8.1, "mean_absolute_difference_in_changes_between_members_as_percent_of_their_mean_size": 11.3}}}, {"quantity": "the threshold at 0 K of dissociative ionisation, in eV", "methods_and_checks": ["A threshold is the least energy that an electron has to bring for the parts at rest, with no barrier or resonance calculated, and a negative one means that the step gives out energy. Single points in PySCF, in a triple-zeta basis with diffuse functions (quadruple zeta for CCSD(T)), on ωB97X-D3(BJ) structures, with a shared spin–orbit shift and, unless the value is vertical, zero-point energy. A member may never have been made. Each ion has the lowest form that any start reached. Other isomers weren't searched for, and may lie lower. The check that follows covers only the members that are marked as within it. On 16 measured thresholds of dissociative ionisation (of halomethanes, three hydrides and three carbonyls), ωB97M-V is off by a mean of 0.25 eV (2.1%), which passes the limit of 3% that was set beforehand, as do its trends."], "members": [{"member": "e⁻ + BCl2(hfac) → BCl2⁺ + hfac + 2 e⁻", "ωB97M-V": 12.77, "PBE0-D3(BJ)": 12.84, "r²SCAN-D4": 12.74, "B2GP-PLYP-D3(BJ)": 12.88}, {"member": "e⁻ + AlCl2(hfac) → AlCl2⁺ + hfac + 2 e⁻", "ωB97M-V": 13.68, "PBE0-D3(BJ)": 13.69, "r²SCAN-D4": 13.75, "B2GP-PLYP-D3(BJ)": 13.88}, {"member": "e⁻ + GaCl2(hfac) → GaCl2⁺ + hfac + 2 e⁻", "ωB97M-V": 12.49, "PBE0-D3(BJ)": 12.47, "r²SCAN-D4": 12.6, "B2GP-PLYP-D3(BJ)": 12.76}, {"member": "e⁻ + InCl2(hfac) → InCl2⁺ + hfac + 2 e⁻", "ωB97M-V": 11.88, "PBE0-D3(BJ)": 11.8, "r²SCAN-D4": 11.92, "B2GP-PLYP-D3(BJ)": 12.09}], "agreement": {"margin": 0.05, "all methods": {"on_each_member's_sign": {"agree": 4, "disagree": 0}, "on_each_pair's_order": {"agree": 6, "disagree": 0}}, "PBE0-D3(BJ) against ωB97M-V": {"on_each_member's_sign": {"agree": 4, "disagree": 0}, "on_each_pair's_order": {"agree": 6, "disagree": 0}, "mean_difference": -0.005, "mean_absolute_difference_as_percent_of_the_mean_size": 0.4, "mean_absolute_difference_in_changes_between_members_as_percent_of_their_mean_size": 8.5}, "r²SCAN-D4 against ωB97M-V": {"on_each_member's_sign": {"agree": 4, "disagree": 0}, "on_each_pair's_order": {"agree": 6, "disagree": 0}, "mean_difference": 0.0475, "mean_absolute_difference_as_percent_of_the_mean_size": 0.5, "mean_absolute_difference_in_changes_between_members_as_percent_of_their_mean_size": 7.9}, "B2GP-PLYP-D3(BJ) against ωB97M-V": {"on_each_member's_sign": {"agree": 4, "disagree": 0}, "on_each_pair's_order": {"agree": 6, "disagree": 0}, "mean_difference": 0.198, "mean_absolute_difference_as_percent_of_the_mean_size": 1.6, "mean_absolute_difference_in_changes_between_members_as_percent_of_their_mean_size": 8.6}}}, {"quantity": "the threshold at 0 K of dissociative attachment, with the electron on what remains, in eV", "methods_and_checks": ["A threshold is the least energy that an electron has to bring for the parts at rest, with no barrier or resonance calculated, and a negative one means that the step gives out energy. Single points in PySCF, in a triple-zeta basis with diffuse functions (quadruple zeta for CCSD(T)), on ωB97X-D3(BJ) structures, with a shared spin–orbit shift and, unless the value is vertical, zero-point energy. A member may never have been made. Each ion has the lowest form that any start reached. Other isomers weren't searched for, and may lie lower. Thresholds of attachment aren't checked against measurements."], "members": [{"member": "e⁻ + BCl2(hfac) → BCl2⁻ + hfac", "ωB97M-V": 4.13, "PBE0-D3(BJ)": 4.23, "r²SCAN-D4": 4.17, "B2GP-PLYP-D3(BJ)": 4.36}, {"member": "e⁻ + AlCl2(hfac) → AlCl2⁻ + hfac", "ωB97M-V": 3.52, "PBE0-D3(BJ)": 3.53, "r²SCAN-D4": 3.71, "B2GP-PLYP-D3(BJ)": 3.83}, {"member": "e⁻ + GaCl2(hfac) → GaCl2⁻ + hfac", "ωB97M-V": 1.25, "PBE0-D3(BJ)": 1.32, "r²SCAN-D4": 1.38, "B2GP-PLYP-D3(BJ)": 1.62}, {"member": "e⁻ + InCl2(hfac) → InCl2⁻ + hfac", "ωB97M-V": 0.48, "PBE0-D3(BJ)": 0.44, "r²SCAN-D4": 0.48, "B2GP-PLYP-D3(BJ)": 0.62}], "agreement": {"margin": 0.05, "all methods": {"on_each_member's_sign": {"agree": 4, "disagree": 0}, "on_each_pair's_order": {"agree": 6, "disagree": 0}}, "PBE0-D3(BJ) against ωB97M-V": {"on_each_member's_sign": {"agree": 4, "disagree": 0}, "on_each_pair's_order": {"agree": 6, "disagree": 0}, "mean_difference": 0.035, "mean_absolute_difference_as_percent_of_the_mean_size": 2.3, "mean_absolute_difference_in_changes_between_members_as_percent_of_their_mean_size": 3.6}, "r²SCAN-D4 against ωB97M-V": {"on_each_member's_sign": {"agree": 4, "disagree": 0}, "on_each_pair's_order": {"agree": 6, "disagree": 0}, "mean_difference": 0.09, "mean_absolute_difference_as_percent_of_the_mean_size": 3.8, "mean_absolute_difference_in_changes_between_members_as_percent_of_their_mean_size": 5.0}, "B2GP-PLYP-D3(BJ) against ωB97M-V": {"on_each_member's_sign": {"agree": 4, "disagree": 0}, "on_each_pair's_order": {"agree": 6, "disagree": 0}, "mean_difference": 0.263, "mean_absolute_difference_as_percent_of_the_mean_size": 11.2, "mean_absolute_difference_in_changes_between_members_as_percent_of_their_mean_size": 5.8}}}]}